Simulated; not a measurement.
{"title": "Diffusion of Pd through OsAl, by Os vacancies", "series": ["Guests in OsAl, on the Os site", "Pd in intermetallic compounds, on a host atom's site"], "method": "Plane-wave PAW DFT in our DFT code, in a neutral periodic cell of the ideal crystal, of fixed size, at 0 K, with no zero-point energy or spin–orbit coupling. The learned potential PET-MAD-S 1.6 proposed starting structures, and gives none of the values. r²SCAN relaxed them with quicker settings: a 2×2×2 k-mesh, a smearing of 0.2 eV, coarser grids, larger cores for a host's late metals, and plane waves that fade out around 390 eV. r²SCAN's energies are single points at those structures, on a 5×5×5 mesh (interpolated from a coarser one) with that cutoff at 570 eV and a search for lower electronic and magnetic states, and are extrapolated from a smearing of 0.1 eV to none. PBEsol, RPBE and optB86b-vdW gave single points on the coarse mesh, with spin only where r²SCAN has moments and with those structures stretched to each one's own lattice, and take r²SCAN's correction for the mesh.", "search": "The potential found 5 forms and tried 27 paths between them. r²SCAN then made 6 relaxations, screened the saddles that could matter by single points, and made 2 climbing-image elastic bands, from bent starts. No saddle's vibrations were calculated. The search allows one vacancy, within 5.4 Å of the guest, and at most one host atom on a wrong site, so it leaves out clusters of vacancies. This is diffusion through the perfect lattice, while in a real film grain boundaries are often much faster.", "definitions": "The migration barrier is the highest saddle of the lowest path found on which the guest can travel without end, over the defect's lowest form. The pair has to travel as a whole, so the vacancy must also get round the guest, or leave it and come back. A binding energy is positive where the two attract. The activation energies are the highest saddle over the lone guest on its site, with and without the cost of making the vacancy, and hold at low temperature while few guests are paired. But where a vacancy costs less than the binding energy, most guests on these sites are paired in equilibrium, so the one with equilibrium vacancies counts from the pair, and equals the migration barrier. Clusters aren't allowed for. A guest that prefers another sort of site has to pay that difference too. A removed host atom goes to a reservoir at either of two limits. Each is where the host meets that pure element (hexagonal close-packed Os; face-centred cubic Al) or, if that comes first, where the other element's vacancies cost nothing. Each method has its own limits, which are named as in r²SCAN. These are outer bounds, which ignore antisites, the host's other compounds and any that the guest would form. A relaxation volume is by how much the defect would swell a free crystal, and directions are on the conventional cell's three axes.", "known_errors": "Against measurements, the main method's activation energies with equilibrium vacancies, taken at a pure element's chemical potential or midway between the two and not at these records' narrower limits, were 51% off on average (2.25 eV, and at worst 101% too high, for Mo in MoSi₂) for 10 cases in TiC, ZrC, NbC, NiAl, MoSi₂, TiSi₂, CoSi₂ and TiN, and 9 were too high. That misses our mark for the values. The other functionals erred alike. The cell's size and the search's limits explain a part. The rest, which wasn't tested, is probably that real samples are off stoichiometry, and diffuse by clusters of defects or along boundaries. So diffusion in a real film may be many decades faster. The barrier wasn't checked apart from the other terms. In tests, a final mesh 1.6 times as dense moved 9 barriers by 0.01 eV on average (0.4% of their size, and 0.03 eV at most), and 21 vacancies' formation energies by 0.03 eV on average (1.4% of their size, and 0.13 eV at most). Cells of twice the size moved 14 barriers by 0.09 eV on average (3.0% of their size, and 0.39 eV at most), and 12 vacancies' formation energies by 0.07 eV on average (2.3% of their size, and 0.29 eV at most). VASP in our DFT code's place moved 7 barriers by 0.01 eV on average (0.3% of their size, and 0.02 eV at most), and 4 vacancies' formation energies by 0.01 eV on average (0.3% of their size, and 0.02 eV at most). The search can miss a lower path or form. Of 53 routes that a test searched again, twice as hard and with other potentials, 4 ended with a saddle or a resting form over 0.1 eV lower, and 2 with one that much higher, by up to 23% of the barrier. Binding energies are less sure in proportion. The denser mesh moved 7 of them by 0.03 eV on average (9% of their size, and 0.06 eV at most), and the larger cells moved 10 by 0.04 eV (10%, and 0.14 eV at most).", "doubts": ["Some of these results are doubtful; see the notes after them."], "host": {"name": "OsAl", "structure": "CsCl type", "space_group": "Pm-3m (221)", "r²SCAN lattice constants, Å": [2.998, 2.998, 2.998], "r²SCAN bulk modulus, GPa": 253, "supercell": "108 sites, at least 12.72 Å from their images", "formation energy, eV per atom": {"r²SCAN": -0.44, "PBEsol": -0.35, "RPBE": -0.36, "optB86b-vdW": -0.37}, "r²SCAN mean Bader charges, e": {"Os": -2.29, "Al": 2.29}, "r²SCAN chemical potentials, in eV from the pure elements'": {"Os-rich": {"Os": 0.0, "Al": -0.89}, "Al-rich": {"Os": -0.89, "Al": 0.0}}}, "values": {"migration barrier, eV": {"r²SCAN": 3.06, "PBEsol": 3.13, "RPBE": 2.88, "optB86b-vdW": 2.95}, "vacancy's formation energy, eV": {"against pure Os": {"r²SCAN": 1.46, "PBEsol": 1.39, "RPBE": 1.25, "optB86b-vdW": 1.36}, "Os-rich": {"r²SCAN": 1.46, "PBEsol": 1.39, "RPBE": 1.25, "optB86b-vdW": 1.36}, "Al-rich": {"r²SCAN": 0.57, "PBEsol": 0.69, "RPBE": 0.53, "optB86b-vdW": 0.63}}, "activation energy with equilibrium vacancies, eV": {"Os-rich": {"r²SCAN": 4.3, "PBEsol": 4.33, "RPBE": 3.92, "optB86b-vdW": 4.12}, "Al-rich": {"r²SCAN": 3.42, "PBEsol": 3.62, "RPBE": 3.2, "optB86b-vdW": 3.38}}, "binding energy of the lowest pair, eV": {"r²SCAN": 0.22, "PBEsol": 0.2, "RPBE": 0.21, "optB86b-vdW": 0.2}, "activation energy at a fixed concentration of vacancies, eV": {"r²SCAN": 2.84, "PBEsol": 2.93, "RPBE": 2.67, "optB86b-vdW": 2.75}, "r²SCAN binding energy of a pair 5.19 Å apart, partly with the quicker settings, eV": 0.05, "the path's highest hop that moves the guest": {"in which": "the guest moves 3.02 Å", "its top over the lowest pair, eV": {"r²SCAN": 2.18, "PBEsol": 2.26, "RPBE": 1.98, "optB86b-vdW": 2.1}}, "directions": "That barrier is for travel in all three dimensions.", "agreement": "r²SCAN, PBEsol, RPBE and optB86b-vdW put the migration barrier from 2.88 to 3.13 eV, a spread of 8% of r²SCAN's value."}, "rates": {"about": "Each is log₁₀ of a rate in s⁻¹, as ν exp(−E/kT) with that functional's energy. ν is 2.9 THz, the frequency in a sine-shaped well of the limiting hop's r²SCAN height, length and mass. That leaves out the entropy and the number of equivalent hops, which can add two or more decades, and an error of 0.1 eV is 0.75 decades at 400 °C.", "one pair's passages over the highest saddle": {"100 °C": {"r²SCAN": -28.9, "PBEsol": -29.9, "RPBE": -26.5, "optB86b-vdW": -27.4}, "400 °C": {"r²SCAN": -10.5, "PBEsol": -11.0, "RPBE": -9.1, "optB86b-vdW": -9.6}, "800 °C": {"r²SCAN": -1.9, "PBEsol": -2.3, "RPBE": -1.1, "optB86b-vdW": -1.4}}}, "the lowest form, in r²SCAN": {"form": "The guest is on a site of Os, 0.01 Å from its centre. Empty site: Os (3.0 Å from the guest).", "guest's nearest atoms' distances, Å": {"Al": [2.63, 2.63, 2.63, 2.63, 2.65, 2.65, 2.65, 2.65], "Os": [2.97, 2.97, 2.97, 2.97, 3.02]}, "guest's Bader charge, e": -1.51, "guest's Bader volume, Å³": 21.0, "guest's moment, μB": 0.0, "relaxation volume, Å³": -0.6, "atoms around the guest (x y z from it, Å)": "Al 1.53 -1.53 -1.51; Al -1.53 -1.53 -1.51; Al -1.53 1.53 -1.51; Al 1.53 1.53 -1.51; Al 1.52 -1.52 1.54; Al -1.52 -1.52 1.54; Al -1.52 1.53 1.54; Al 1.53 1.53 1.54; Os 0.00 -2.97 0.03; Os -2.97 0.00 0.03; Os 2.97 0.00 0.03; Os 0.00 2.97 0.03; Os 0.00 0.00 -3.02"}, "the highest saddle, in r²SCAN": {"on a hop in which": "an atom of Os moves 3.04 Å", "that atom's nearest atoms' distances, Å": {"Al": [2.4, 2.4, 2.41, 2.41]}, "guest's nearest atoms' distances, Å": {"Al": [2.61, 2.61, 2.62, 2.62, 2.65, 2.65, 2.66, 2.66], "Os": [2.93, 2.98, 3.01, 3.03, 3.03, 3.35]}, "guest's Bader charge, e": -1.43, "guest's Bader volume, Å³": 20.1, "guest's moment, μB": 0.0, "relaxation volume, Å³": 3.0, "atoms around the guest (x y z from it, Å)": "Al 1.54 -1.50 -1.48; Al 1.54 1.50 -1.48; Al 1.32 -1.70 1.50; Al 1.32 1.70 1.50; Al -1.54 -1.55 1.50; Al -1.54 1.56 1.50; Al -1.55 -1.49 -1.56; Al -1.55 1.50 -1.56; Os 0.00 0.00 2.93; Os 0.04 0.00 -2.98; Os -3.01 0.00 0.00; Os -0.04 3.03 -0.07; Os -0.05 -3.03 -0.07; Os 3.03 0.00 1.44"}, "path": {"about": "Energies here are r²SCAN's with the quicker settings, over form A, which is the lowest with the final ones. These hops can be repeated without end, and each round advances the guest by 2.12 Å along [1 0 -1] on average.", "forms": {"A": {"energy, eV": 0.0, "form": "The guest is on a site of Os, 0.01 Å from its centre. Empty site: Os (3.0 Å from the guest)."}, "B": {"energy, eV": 0.2, "form": "The guest is on a site of Os, 0.01 Å from its centre. Empty site: Os (4.2 Å from the guest)."}}, "hops": [{"from": "A", "to": "B", "in which": "an atom of Os moves 3.04 Å", "top, eV": 3.14}, {"from": "B", "to": "A", "in which": "an atom of Os moves 3.04 Å", "top, eV": 3.14}, {"from": "A", "to": "A", "in which": "the guest moves 3.02 Å", "top, eV": 2.2}]}, "notes_on_the_results": {"doubts": ["A host atom's hop limits the path, and atoms can take wrong sites well under its top. Cycles with two host atoms on wrong sites weren't tried, so the barrier is an upper bound."]}, "run_times": ["r²SCAN relaxation of the perfect supercell, in our DFT code (108 atoms): 31 s on 16 vCPUs (AMD EPYC).", "r²SCAN single points at the full cutoff, on the fine mesh with a search for lower electronic states, and on the coarse mesh, in our DFT code, 6 runs (107 to 108 atoms): 37 to 45 s each on one H100.", "single points in PBEsol, RPBE, optB86b-vdW, in our DFT code, 4 runs (107 to 108 atoms): 16 to 36 s each on one H100.", "relaxations of a reference crystal or molecule in each functional, in our DFT code, 8 runs (1 to 2 atoms): 6 to 20 s each on 8 vCPUs (AMD EPYC, Intel Xeon 6975P-C).", "a search for forms and paths with the learned potential PET-MAD-S 1.6, which only proposes structures (107 atoms): 570 s on 8 vCPUs (AMD EPYC).", "a stretch of the search for the lowest path, which is many r²SCAN relaxations and elastic bands, in our DFT code (107 atoms): 41 s on one H100.", "a search for single sites' forms with the learned potential PET-MAD-S 1.6, which only proposes structures, 2 runs (107 to 108 atoms): 51 to 306 s each on 4 vCPUs (AMD EPYC, Intel Xeon).", "r²SCAN relaxations of one site, in our DFT code, 2 runs (107 to 108 atoms): 28 to 100 s each on 8 vCPUs (AMD EPYC, Intel Xeon Platinum 8488C)."]}